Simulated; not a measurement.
{"formula": "Rb2KFeF6", "space_group": "Fm-3m", "property": "surface energy and band edges", "of": {"face": "(1 1 0)", "termination": "2 F, with Rb2KFeF2 at 1.37 Å beneath it as cut"}, "method": {"name": "r²SCAN+U (U = 2.5 eV on Fe) on a slab, with HSE06 for the band edges that are marked so", "program": "dft", "known_error": "Magnets with a gap are untested, and on ten faces of other crystals ionisation energies were on average 0.8 eV too low in r²SCAN and 0.4 eV off in HSE06, and up to 1.7 and 1.1 too low. No slab in those tests had a U."}, "notes": ["The slab was started in the crystal's magnetic order, and no other was tried at the face.", "The band edges are the crystal's own, and leave out the face's states in the gap.", "The moments are sizes, for each element's outermost atoms, however deep those lie. Each is within a sphere whose radius is about 0.4 of its atom's shortest bond, so a change in that bond at the face changes the value by that alone.", "The cut breaks 21.6 Rb–F (3.15 Å) and 7.2 K–F (2.50 Å) bonds per nm², for the two new faces together.", "With a U, the d or f electrons at a face may have several states, and no other was sought.", "The slab is bare and stoichiometric. A learned potential (PET-OMat) chose its cut and starting positions, from which r²SCAN+U relaxed it, with its middle held. A reconstruction may have been missed.", "The remaining notes are on the crystal's structure and ground state.", "In our tests on five chlorides and bromides, the gap in r²SCAN with a U was up to 1.5 eV too narrow. We have tested no fluoride, whose gap may be several eV too narrow.", "r²SCAN+U can choose the wrong magnetic order, or give one to a crystal that really has none."], "caution": "Some of these results are doubtful; see the notes after them.", "structure": {"cell": {"a": 8.872}, "sites": [["Rb", "8c", 0.25, 0.25, 0.25], ["K", "4a", 0, 0, 0], ["Fe", "4b", 0.5, 0.5, 0.5], ["F", "24e", 0.2814, 0, 0]], "relaxed_in": "r²SCAN+U (U = 2.5 eV on Fe)", "starting_structure": "a measured one from the Crystallography Open Database", "slab": {"atoms": 60, "thickness_A": 18.8, "surface_cell": {"a": 6.27, "b": 8.87, "gamma": 90.0}}}, "values": {"surface_energy_J_per_m2": 0.37, "ionisation_energy_eV": 7.19, "electron_affinity_eV": 3.24, "ionisation_energy_hse06_eV": 8.15, "electron_affinity_hse06_eV": 2.85, "gap_at_face_eV": 3.39, "filled_surface_states_above_valence_top_eV": 0.57, "tensile_surface_stress_averaged_over_directions_N_per_m": 0.2, "outer_atoms_move_out_from_slab_middle_A": {"F": -0.24}, "moment_within_spheres_of_topmost_atoms_μB": {"Fe": 4.04}, "their_moment_within_spheres_in_the_crystal_μB": {"Fe": 4.09}}, "ground_state": {"method": "r²SCAN+U", "program": "dft", "energy_above_hull_meV_per_atom": 0, "magnetic_order": "ferromagnetic", "kind_of_order_is_decided_in_this_method": false}, "notes_on_the_results": {"notes": ["Relaxed in a learned potential, the crystal itself gains a little by distorting, which may have lowered this surface energy by up to 0.03 J/m².", "The remaining notes are on the crystal's structure and ground state.", "The magnetic order is undecided, since the lowest states are too close to rank with confidence.", "The gap depends on the order: in r²SCAN+U and on the same k-points, another state, with opposed spins and no net moment, has a gap that is 0.12 eV wider."]}, "run_times": {"this_property": ["The learned potential PET-OMat, first guess at the structure, which DFT may not use (10 atoms): 9 s on 4 vCPUs (Intel Xeon).", "The learned potential PET-OMat, screening and relaxations of candidate slabs, 3 runs (at most 96 atoms): from 81 s (1 face) to 4.7 min (7 faces) on 16 vCPUs (AMD EPYC), summing to 8.1 min.", "r²SCAN+U relaxation in a fixed cell, 6 runs (spin-polarised, cell with vacuum): from 48 s (40 atoms, 6 k-points, 5 steps) to 2.6 min (100 atoms, 4 k-points, 5 steps) on 16 vCPUs, summing to 7.4 min.", "r²SCAN+U single point, 9 runs (spin-polarised, cell with vacuum): from 22 s (40 atoms, 12 k-points) to 74 s (60 atoms, 8 k-points) on 16 vCPUs, summing to 6.4 min.", "r²SCAN+U single point, 2 runs (4 k-points, spin-polarised, cell with vacuum): 42 s (30 atoms) and 77 s (40 atoms) on 4 vCPUs (Intel Xeon).", "r²SCAN+U single point, 5 runs (spin-polarised): from 10 s (10 atoms, 96 k-points) to 45 s (20 atoms, 40 k-points) on 4 vCPUs, summing to 1.8 min.", "r²SCAN+U single point (60 atoms, 9 k-points, spin-polarised, cell with vacuum): 4 s on one H100 GPU.", "r²SCAN+U single point with band energies, 4 runs (spin-polarised, cell with vacuum): from 51 s (50 atoms, 16 k-points, bands at 10 k-points) to 2.4 min (100 atoms, 9 k-points, bands at 16 k-points) on 16 vCPUs, summing to 7.3 min.", "r²SCAN+U single point with band energies, 2 runs (10 atoms, bands at 1 k-point, spin-polarised): 8 s (3×3×3 k-mesh) and 11 s (4×4×4 k-mesh) on 4 vCPUs (Intel Xeon).", "HSE06 single point with band energies (10 atoms, 3×3×3 k-mesh, bands at 2 k-points, spin-polarised): 14 s on 16 vCPUs (Intel Xeon).", "HSE06 single point, 4 runs (4 k-points, spin-polarised, cell with vacuum): from 57 s (30 atoms) to 3.3 min (40 atoms) on 16 vCPUs, summing to 8.0 min.", "r²SCAN+U relaxation in a fixed cell (30 atoms, 9 k-points, spin-polarised, cell with vacuum, 4 steps): 62 s on 4 vCPUs (Intel Xeon Platinum 8488C).", "r²SCAN+U relaxation in a fixed cell (60 atoms, 4 k-points, spin-polarised, cell with vacuum, 5 steps): 51 s on 16 vCPUs (AMD EPYC).", "Together these used 11 vCPU-hours and 4 s of an H100.", "These runs were for 4 cuts of its faces together."]}}